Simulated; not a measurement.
{"formula": "NaVP2S6", "space_group": "Fdd2", "property": "refractive index and optical absorption", "method": {"name": "r²SCAN by independent particles, moved to HSE06's gap, without excitons, local fields, phonons or spin–orbit coupling", "program": "dft", "known_error": "We have no test on magnets, and in our tests on 54 other crystals with direct gaps over 1.2 eV, it missed the refractive index measured below the gap by 3% on average."}, "notes": ["HSE06 can open a false gap in a magnetic chalcogenide, pnictide or intermetallic compound of V, Cr, Fe, Co or Ni that is really a metal, or make a real gap far too wide: in one of our tests three times the measured one.", "The onsets share the error of HSE06's gap. In our tests on 44 magnetic insulators of 3d metals, HSE06 missed the measured gap, mostly an edge of absorption, by 0.7 eV on average, and was usually too wide.", "Coordinates of k are in the reciprocal axes of the conventional cell.", "The remaining notes are on the crystal's structure and ground state.", "r²SCAN can choose the wrong magnetic order, or give one to a crystal that really has none."], "caution": "Some of these results are doubtful; see the notes after them.", "structure": {"cell": {"a": 8.082, "b": 11.127, "c": 21.215}, "sites": [["Na", "8a", 0, 0, 0], ["V", "8a", 0, 0, 0.3362], ["P", "16b", 0.112, 0.4419, 0.6726], ["S", "16b", 0.0073, 0.2776, 0.8468], ["S", "16b", 0.0279, 0.2345, 0.5055], ["S", "16b", 0.0275, 0.2705, 0.6628]], "relaxed_in": "r²SCAN", "starting_structure": "a guess, made by putting other elements into another crystal's structure, and relaxing or resizing it with learned potentials"}, "values": {"refractive_index_at_long_wavelengths": 2.17, "electronic_permittivity": 4.71, "refractive_index_at_589_nm": 2.3, "refractive_index_at_589_nm_by_polarisation": {"along a": 2.2, "along b": 2.28, "along c": 2.42}, "birefringence_at_long_wavelengths": 0.172, "birefringence_at_589_nm": 0.214, "abbe_number": null, "onset_of_direct_absorption_at_1_per_μm_eV": 2.43, "onset_above_band_gap_eV": 0.09, "onset_of_direct_absorption_at_10_per_μm_eV": 3.31, "direct_absorption_at_589_nm_per_μm": 0, "efficiency_of_an_ideal_solar_cell_0.5_μm_thick_by_direct_absorption_percent": 9.7}, "ground_state": {"method": "r²SCAN", "program": "dft", "energy_above_hull_meV_per_atom": 0, "magnetic_order": "ferromagnetic"}, "notes_on_the_results": {"notes": ["Every transition is moved up by 1.66 eV, which makes the least direct gap 2.43 eV, as in HSE06. The band gap in HSE06 is 2.33 eV, and without phonons nothing is absorbed between the two.", "The transition across r²SCAN's least direct gap, at the zone-boundary point k = (0.5, 0.5, 0.5), is weak: its Kane energy 2|p|²/m is 0.02 eV, as a mean over polarisations (0.00 along a, 0.02 along b and 0.04 along c). The first transition at that point whose mean Kane energy is 1 eV or more lies 3.03 eV higher.", "Up to 9 eV, the mean ε₂, smoothed by 0.1 eV, has 5 peaks, of which the lowest in energy and the most prominent are 1.1 at 2.6 eV, 1.1 at 3.5 eV, 4.5 at 5.6 eV and 6.3 at 7.0 eV.", "The mean index rises by 0.1051 from 656 to 486 nm, for an Abbe number of 12.4, which doesn't count, since the crystal absorbs at or near those wavelengths.", "Sunlight (AM1.5G) offers 8.5 mA/cm² above the band gap of 2.33 eV, of which a film 500 nm thick on a mirror, with no reflection at its front, absorbs 5.2 by direct transitions. With only the radiative loss of a perfect absorber with that gap, a film's efficiency would be 9.7%. That is as uncertain as the absorption near the edge.", "The shift exceeds the gap that it corrects, so the strength of the absorption near the edge is uncertain. Where that absorption is strong, the index is uncertain too, even at long wavelengths. In a magnet one shift for all transitions is crude, and those within an ion's own shell, which colour many such crystals, are missing.", "The remaining notes are on the crystal's structure and ground state.", "Without a U, the gap in r²SCAN of a compound with moments on an open d shell can be several times too narrow."]}, "run_times": {"this_property": ["HSE06 single point with band energies (20 atoms, 3×3×3 k-mesh, bands at 5 k-points, spin-polarised): 69 s on 16 vCPUs (Intel Xeon).", "r²SCAN single point with independent-particle optics (20 atoms, 96 k-points, 168 bands, k·p interpolation between the k-points, spin-polarised): 1.9 min on 16 vCPUs (Intel Xeon).", "r²SCAN single point with independent-particle optics (20 atoms, 96 k-points, 1 k-point for the optics, 40 empty bands, spin-polarised): 1.7 min on 16 vCPUs (Intel Xeon).", "Together these used 75 vCPU-minutes."]}}